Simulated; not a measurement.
{"formula": "In2Al", "space_group": "C2/c", "property": "optical response and colour of a metal", "method": {"name": "r²SCAN", "program": "dft", "known_error": "In our tests on 21 metals, its reflectance near 633 nm missed the measured one by 4 percentage points in the median, but by 19 to 28 in copper, TiN and AuAl₂, and in an earlier test by 38 in VN."}, "notes": ["The spectrum is that of independent particles, without local fields or spin–orbit coupling. The free electrons' damping isn't calculated, but taken as 0.1 eV. The transitions between bands are smeared by 0.1 eV, and their lifetimes, which would smooth peaks and dips, are left out.", "A reflectance is a flat surface's at normal incidence, and the colour is that of its mirror reflection in daylight. They and ε are means over polarisations. The film is free-standing and has that mean ε, and the sunlight is AM1.5G. The sphere is far smaller than the wavelength, and a value for a range is a mean over photon energy.", "The lowest plasmon is taken as the first energy at which ε₁ rises through zero with an ε₂ under 2, or under 5 if that zero is sharp. The strongest peak of energy loss can lie far higher. Over 8 eV ε₁ often grazes zero, so the plasmon can be many eV wide, and another zero could have counted. Its energy hasn't been tested against measurement."], "values": {"unscreened_plasma_energy_of_free_electrons_eV": 8.94, "least_unscreened_plasma_energy_over_polarisations_eV": 8.78, "polarisation_of_plasmon_and_onset": "none, as they are those of the mean ε", "lowest_plasmon_eV": 11.88, "interband_onset_eV": null, "reflectance_percent": {"450 nm": 89, "550 nm": 89, "633 nm": 89, "650 nm": 89}, "permittivity_at_633_nm": {"ε1": -44, "ε2": 20}, "interband_ε2": {"0.5 eV": 199, "0.75 eV": 108, "1 eV": 80, "1.25 eV": 53, "1.5 eV": 36, "2 eV": 18, "3 eV": 5.2, "5 eV": 0.99}, "plasmonic_quality_−ε1/ε2_at_633_nm": 2.2, "colour_CIELAB": {"L*": 96, "a*": 0, "b*": 0, "C*": 0}, "sunlight_absorbed_by_an_opaque_piece_percent": 11, "daylight_through_a_10_nm_film_percent": 12, "width_of_hyperbolic_range_eV": 0.0, "absorption_of_a_small_sphere_in_water_um2_per_um3": {"400 to 700 nm": 3.5, "700 to 1350 nm": 0.98}, "mean_interband_ε2_from_800_to_2500_nm": 87}, "structure": {"cell": {"a": 8.993, "b": 7.072, "c": 5.562, "beta": 127.61}, "sites": [["In", "8f", 0.1552, 0.1542, 0.1562], ["Al", "4e", 0, 0.5005, 0.25]], "relaxed_in": "r²SCAN", "starting_structure": "a calculated one from the Alexandria database"}, "ground_state": {"method": "r²SCAN", "program": "dft", "energy_above_hull_meV_per_atom": 99, "magnetic_order": "none"}, "notes_on_the_results": {"notes": ["The free electrons' plasma energy is 8.94 eV (9.2 at 4° from c, 8.9 nearly perpendicular to the bc plane and 8.8 along b). With the transitions between bands, the lowest plasmon lies at 11.88 eV, where the mean ε₁ rises through zero and ε₂, with the free electrons' part, is 0.09.", "The mean ε₂ of the transitions between bands is already over 1 at 0.3 eV, the lowest energy that is looked at, so no onset is given. A clear window, in which it stays under 1 just above the plasmon, is looked for only where the plasmon lies under 5 eV.", "At 633 nm, depending on the polarisation, the reflectance runs from 87 to 91%, a contrast of 4 points.", "The absorption of a small sphere of it in water has no strong, clear peak between 0.5 and 5 eV, but rises to 53 μm² per μm³ by 5 eV. The sphere's plasmon needs ε₁ near −3.5 and a small ε₂.", "The remaining notes are on the crystal's structure and ground state.", "The crystal's structure is within 0.1 Å of space group I4/mcm."]}, "run_times": {"this_property": ["r²SCAN single point with independent-particle optics (6 atoms, 420 k-points, 210-point k-mesh for the optics, 72 bands, k·p interpolation between the k-points): 83 s on 4 vCPUs (Intel Xeon)."]}}